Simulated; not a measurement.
{"formula": "MgNH", "space_group": "P6/m", "property": "point defect", "of": {"defect": "N vacancy", "site": ["N", "6j", 0.1376, 0.632, 0]}, "method": {"name": "DD-RSH-CAM supercell at one k-point, with the atoms held where r²SCAN left them after a search in PBEsol, and corrected for its size", "program": "VASP 6.6.1, with our DFT code for the band gap and the permittivities, and pydefect 0.10.1 for the correction", "known_error": "Seven anion vacancies' levels were 0.2 eV from measured ones on average."}, "notes": ["Charges from +3 to +1 were calculated, in a supercell of 108 atoms whose images lie 11.0 Å apart. There, at one mean-value k-point, away from Γ, VASP relaxed five defect structures with PBEsol, and then, with r²SCAN, the best at each charge that the defect held. A relaxation stops, often at its first step in the second functional, once it is predicted to gain under 4 meV more in the first or 8 meV in the second, and that gain is counted. One that runs out of steps may have up to 50 meV left. The size correction (after Kumagai and Oba) uses a static permittivity of 5.3 to 7.4 by axis. Of two sites it is on the one that is lowest at a charge of +3, by 0.31 eV in PBEsol. Its other charges were started only there, and on another site its levels may differ.", "A shallow level's depth isn't the hybrid's own, since the model takes its mass and permittivity from the study in r²SCAN.", "The remaining notes are on the crystal's structure and ground state.", "A real form can lie above another if it is made at high pressure or temperature. DFT can also misrank two forms, as r²SCAN puts rutile above anatase, and hcp Co above bcc.", "The gap in r²SCAN is typically 20 to 30% too narrow, by our tests."], "caution": "Some of these results are doubtful; see the notes after them.", "structure": {"cell": {"a": 11.551, "c": 3.683}, "sites": [["Mg", "6j", 0.0709, 0.4269, 0], ["Mg", "6k", 0.1342, 0.7181, 0.5], ["N", "6j", 0.1376, 0.632, 0], ["N", "6k", 0.0756, 0.3459, 0.5], ["H", "6j", 0.2377, 0.6649, 0], ["H", "6k", 0.0571, 0.2493, 0.5]], "relaxed_in": "r²SCAN", "starting_structure": "a measured one from the Crystallography Open Database"}, "values": {"host_band_gap_eV": 5.26, "stable_charges": [1, 0], "further_charges_may_be_stable": true, "transition_levels": [{"charges": "+1/0", "above_valence_band_eV": 5.14, "below_conduction_band_eV": 0.12, "kind": "shallow donor"}]}, "ground_state": {"method": "r²SCAN", "program": "our DFT code", "energy_above_hull_meV_per_atom": 6, "magnetic_order": "none"}, "notes_on_the_results": {"notes": ["VASP then ran DD-RSH-CAM on one of the defect's structures and on the perfect cell, with the atoms held. Those are the states that were stable in r²SCAN or might become so, and the hybrid hasn't tested any other charge. The valence-band top is the perfect cell's highest level, moved by r²SCAN's step from its k-point to the true top, and the gap of 5.3 eV is DD-RSH-CAM's by our DFT code. DD-RSH-CAM's share of exact exchange falls from 100% at short range to 33% at long range, which is the inverse of the crystal's electronic permittivity, and is half way between at 0.4 Å.", "As the Fermi level rises through the gap, the defect's charge goes from +1 to 0. (+1/0) is shallow: no supercell had that charge, and a hydrogen-like model with a calculated band mass of 0.39 free-electron masses binds it by roughly 0.12 eV. No negative state was found to be stable in the gap.", "Counting from the valence-band top, the study from r²SCAN's energies, in HSE06's gap of 3.5 eV, has (+1/0) shallow, about 0.12 eV from the conduction-band bottom by a hydrogen-like model.", "At a charge of +1, one H atom nearby moves 1.0 Å, into the empty site, and then has 3 Mg at 2.07 to 2.18 Å.", "No run was made at a charge of 0, so a deeper state there isn't ruled out. No run was made at a negative charge, since the search stops where PBEsol shows no level of the defect's own for more electrons, so such a state isn't ruled out.", "At a charge of +1 it has in effect become H on N's site beside a vacancy of H. No barrier to that change was calculated, so a plain vacancy may persist, with other levels. Only the nearest neighbours are listed, so longer bonds may be left out.", "The remaining notes are on the crystal's structure and ground state.", "The crystal lies 6 meV per atom above another structure of this formula, one from our own calculations in space group Pnma."]}, "run_times": {"this_property": ["Our DFT code, r²SCAN DFPT permittivity and Born charges with their ground state (36 atoms, 72 k-points, further k-points of its own for the field's response): 27 s on 16 vCPUs (AMD EPYC).", "Our DFT code, RPA@r²SCAN dielectric matrix at one q-point with its ground state (36 atoms, 3 k-points, 1,775 empty bands, 150 eV screening cutoff): 80 s on 16 vCPUs (Intel Xeon).", "Our DFT code, DD-RSH-CAM single point (36 atoms, 24 k-points): 82 s on 16 vCPUs (Intel Xeon).", "Our DFT code, DD-RSH-CAM's screened stand-in single point with band energies (36 atoms, 24 k-points, bands at 4 k-points): 2.6 min on 16 vCPUs (Intel Xeon).", "Our DFT code, r²SCAN single point (36 atoms, 24 k-points): 11 s on 4 vCPUs (Intel Xeon).", "Our DFT code, HSE06 single point with band energies (36 atoms, 24 k-points, bands at 4 k-points): 2.4 min on 16 vCPUs (Intel Xeon).", "Our DFT code, r²SCAN single point with band energies (36 atoms, 72 k-points, bands at 4 k-points): 7 s on 16 vCPUs (AMD EPYC).", "Our DFT code, r²SCAN DFPT Γ-point phonons, permittivity and Born charges with their ground state (36 atoms, 72 k-points, further k-points of its own for the field's response): 1.7 min on 16 vCPUs (AMD EPYC).", "pydefect, finite-size charge corrections, 7 runs: 2 to 3 s each on 4 vCPUs (AMD EPYC), summing to 16 s.", "Its runs, timed or not, include those on the perfect crystal, and the semilocal search for the defect's structures."]}}